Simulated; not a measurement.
{"formula": "BaMoF6", "space_group": "P-1", "property": "surface energy and band edges", "of": {"face": "(1 -1 0)", "termination": "F, with F at 0.36 Å and F at 1.12 Å beneath it as cut"}, "method": {"name": "r²SCAN+U (U = 2.7 eV on Mo) on a slab, with HSE06 for the band edges that are marked so", "program": "dft", "known_error": "Magnets with a gap are untested, and on ten faces of other crystals ionisation energies were on average 0.8 eV too low in r²SCAN and 0.4 eV off in HSE06, and up to 1.7 and 1.1 too low. No slab in those tests had a U."}, "notes": ["The slab was started in the crystal's magnetic order, and no other was tried at the face.", "The band edges are the crystal's own, and leave out the face's states in the gap.", "The moments are sizes, for each element's outermost atoms, however deep those lie. Each is within a sphere whose radius is about 0.4 of its atom's shortest bond, so a change in that bond at the face changes the value by that alone.", "The cut breaks 12.6 Ba–F (2.76 to 2.82 Å) bonds per nm², for the two new faces together.", "The slab is bare and stoichiometric. A learned potential (PET-OMat) chose its cut and starting positions, from which r²SCAN+U relaxed it, with its middle held. A reconstruction may have been missed.", "The remaining notes are on the crystal's structure and ground state.", "The gap in r²SCAN+U may be too narrow, but a U on Mo or W can also open a gap in a crystal that is really a metal.", "r²SCAN+U can choose the wrong magnetic order, or give one to a crystal that really has none.", "With a U, an order of the d orbitals can distort a crystal far more than it really does."], "caution": "Some of these results are doubtful; see the notes after them.", "structure": {"cell": {"a": 4.779, "b": 4.976, "c": 5.019, "alpha": 96.97, "beta": 97.14, "gamma": 97.62}, "sites": [["Ba", "1a", 0, 0, 0], ["Mo", "1h", 0.5, 0.5, 0.5], ["F", "2i", 0.1662, 0.5687, 0.2698], ["F", "2i", 0.2682, 0.1707, 0.5674], ["F", "2i", 0.4355, 0.7395, 0.8339]], "relaxed_in": "r²SCAN+U (U = 2.7 eV on Mo)", "starting_structure": "a calculated one, made by putting other elements into a structure from the Materials Project or the Crystallography Open Database and relaxing it with the learned potential PET-OMat", "slab": {"atoms": 40, "thickness_A": 18.3, "surface_cell": {"a": 5.02, "b": 6.43, "gamma": 79.3}}}, "values": {"surface_energy_J_per_m2": 0.26, "ionisation_energy_eV": 7.09, "electron_affinity_eV": 5.09, "ionisation_energy_hse06_eV": 7.1, "electron_affinity_hse06_eV": 4.86, "gap_at_face_eV": 1.62, "filled_surface_states_above_valence_top_eV": 0.38, "tensile_surface_stress_averaged_over_directions_N_per_m": 0.6, "outer_atoms_move_out_from_slab_middle_A": {"F": -0.04}, "moment_within_spheres_of_topmost_atoms_μB": {"Mo": 1.07}, "their_moment_within_spheres_in_the_crystal_μB": {"Mo": 1.1}}, "ground_state": {"method": "r²SCAN+U", "program": "dft", "energy_above_hull_meV_per_atom": 0, "magnetic_order": "ferromagnetic", "kind_of_order_is_decided_in_this_method": false}, "notes_on_the_results": {"notes": ["In HSE06 the crystal and the slab may have their open shells in different states, so its band edges are less sure.", "In the slab's middle, the orbitals that have a U started from the crystal's own filling. Near its faces they went on from a thinner slab's, which had started from that too. The free atoms were slightly shaken. Some or all of the outer Mo ions ended in another filling than the crystal's. The outer ions' other fillings weren't searched, and one may lie lower.", "The remaining notes are on the crystal's structure and ground state.", "The crystal's relaxation began in space group R-3m with 8 atoms in the primitive cell, and didn't keep that symmetry.", "The magnetic order is undecided, since the lowest states are too close to rank with confidence.", "The gap depends on the order: in r²SCAN+U and on the same k-points, another state, with opposed spins and no net moment, has a gap that is 0.09 eV wider."]}, "run_times": {"this_property": ["The learned potential PET-OMat, first guess at the structure, which DFT may not use (8 atoms): 6 s on 4 vCPUs (AMD EPYC).", "The learned potential PET-OMat, screening and relaxations of candidate slabs, 3 runs (at most 96 atoms): from 45 s (1 face) to 7.3 min (20 faces) on 16 vCPUs (AMD EPYC), summing to 10 min.", "r²SCAN+U relaxation in a fixed cell, 9 runs (spin-polarised): from 13 s (8 atoms, 112 k-points, 6 steps) to 1.8 min (40 atoms, 12 k-points, cell with vacuum, 8 steps) on 16 vCPUs (AMD EPYC), summing to 9.5 min.", "r²SCAN+U single point, 6 runs (spin-polarised): from 15 s (8 atoms, 112 k-points) to 36 s (24 atoms, 6 k-points, cell with vacuum) on 4 vCPUs (AMD EPYC), summing to 2.5 min.", "r²SCAN+U single point, 6 runs (spin-polarised, cell with vacuum): from 26 s (24 atoms, 16 k-points) to 64 s (40 atoms, 20 k-points) on 16 vCPUs (AMD EPYC), summing to 4.2 min.", "r²SCAN+U single point with band energies, 3 runs (40 atoms, bands at 29 k-points, spin-polarised, cell with vacuum): from 1.8 min to 2.1 min (both of those: 20 k-points) on 16 vCPUs (AMD EPYC), summing to 5.9 min.", "r²SCAN+U single point with band energies (8 atoms, 60 k-points, bands at 1 k-point, spin-polarised): 9 s on 4 vCPUs (AMD EPYC).", "HSE06 single point with band energies, 2 runs (8 atoms, 60 k-points, bands at 3 k-points, spin-polarised): 26 s each on 16 vCPUs (AMD EPYC).", "PBEsol+U single point, 2 runs (8 atoms, 3×3×3 k-mesh, spin-polarised): 5 to 8 s each on 4 vCPUs (AMD EPYC).", "PBEsol+U search for the lowest filling of the orbitals (8 atoms, 3×3×3 k-mesh, spin-polarised, light settings): 27 s on 4 vCPUs (AMD EPYC).", "HSE06 single point, 3 runs (24 atoms, 6 k-points, spin-polarised, cell with vacuum): 8.0 to 12 min each on 16 vCPUs (AMD EPYC), summing to 31 min.", "Together these used 17 vCPU-hours.", "These runs were for 3 cuts of its faces together."]}}